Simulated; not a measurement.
{"formula": "AgNbO(SeO3)2", "space_group": "Cmcm", "property": "orbital make-up of the electronic states", "method": {"name": "r²SCAN+rVV10, with Löwdin's projections of the states", "program": "our DFT code", "known_error": "In our tests on 61 crystals, our DFT code and VASP agreed within 0.05 eV on a centre and 1 point on a share nine times in ten, but another choice of orbitals often changes a share by 10 to 60% of itself, and typically moves a centre by 0.1 eV, or by 0.3 for an early metal's d and 0.7 for a metal's p."}, "notes": ["Our DFT code projects the states on free atoms' orbitals, made orthogonal by Löwdin's method, and our own script averages over energy, so counts and shares are approximate.", "A shell's centre is the mean energy of the middle 80% of its filled states, over all its element's atoms, and its marks are the means around their 10% and 90% points. Its count includes its share of the bonds, so a formally empty shell has one too.", "What a shell has below the lowest energy that is counted, as in the 2s bands of N, O and F, is left out, so its count can be short.", "Energies are from the valence-band top, and states are counted down to −12 eV. A shell may have gaps between its marks, so its centre is a mean and needn't be a level. Weight in a distant band can pull a mark far out, and the centre too.", "The shares of the highest filled and the lowest empty state are means over any states that are degenerate with them. Those within 0.3 eV can differ, since a flatter band nearby can outweigh that state.", "The rest of the states lies in shells that aren't named, such as most elements' outer s, or in no orbital, as between the atoms. Most metals' empty p shells aren't projected on, so their neighbours' counts and shares take in part of that weight.", "These states are calculated without spin–orbit coupling, which would split Se 4p.", "The remaining notes are on the crystal's structure and ground state.", "r²SCAN+rVV10 puts Cu's and Ag's filled d levels too high, so such a compound's gap is typically 0.8 to 1.5 eV too narrow, and can close."], "values": {"filled_shells": {"Ag 4d": {"electrons_per_atom": 9.9, "centre_eV": -1.46, "lower_mark_eV": -3.0, "upper_mark_eV": -0.4}, "Nb 4d": {"electrons_per_atom": 2.5, "centre_eV": -5.17, "lower_mark_eV": -7.7, "upper_mark_eV": -3.0}, "Se 4p": {"electrons_per_atom": 2.0, "centre_eV": -5.91, "lower_mark_eV": -7.8, "upper_mark_eV": -2.3}, "O 2p": {"electrons_per_atom": 4.8, "centre_eV": -3.91, "lower_mark_eV": -7.0, "upper_mark_eV": -1.9}}, "shares_within_0.3_eV_of_the_valence_band_top_percent": {"Ag 4d": 60, "O 2p": 31, "Se 4p": 4, "Nb 4d": 1, "the rest": 4}, "shares_within_0.3_eV_of_the_conduction_band_bottom_percent": {"Nb 4d": 76, "O 2p": 15, "Se 4p": 4, "the rest": 5}, "shares_of_the_highest_filled_state_percent": {"Ag 4d": 62, "O 2p": 35, "Se 4p": 2, "the rest": 1}, "shares_of_the_lowest_empty_state_percent": {"Nb 4d": 77, "O 2p": 13, "Se 4p": 6, "the rest": 5}}, "structure": {"cell": {"a": 10.691, "b": 7.748, "c": 7.288}, "sites": [["Ag", "4a", 0, 0, 0], ["Nb", "4b", 0, 0.5, 0], ["Se", "8g", 0.2127, 0.2351, 0.25], ["O", "4c", 0, 0.5829, 0.25], ["O", "8g", 0.1462, 0.0406, 0.25], ["O", "16h", 0.1318, 0.3287, 0.0665]], "relaxed_in": "r²SCAN+rVV10", "starting_structure": "a measured one from the Crystallography Open Database"}, "ground_state": {"method": "r²SCAN+rVV10", "program": "our DFT code", "energy_above_hull_meV_per_atom": 0, "magnetic_order": "none"}, "run_times": {"this_property": ["Our DFT code, r²SCAN+rVV10 single point with density of states (22 atoms, 4×4×4 k-mesh, 648-point k-mesh for the density of states): 38 s on 16 vCPUs (AMD EPYC)."]}}